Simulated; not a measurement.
{"formula": "CePd2Sn2", "space_group": "P2_1/m", "property": "vacancy", "of": {"defect": "Sn vacancy", "charge": 0}, "method": {"name": "r²SCAN supercell, relaxed in a fixed cell", "program": "dft", "known_error": "In 25 pure metals the vacancy's energy was 0.3 eV from the measured one on average and up to 1.1 eV off; no alloy or metallic compound was checked, and of magnetic compounds only two oxides, whose O vacancies were 0.3 and 0.9 eV too high."}, "notes": ["An element's sites are numbered in the order in which the structure lists them.", "The values leave out spin–orbit coupling.", "The remaining notes are on the crystal's structure and ground state.", "r²SCAN leaves the 4f electron of trivalent Ce at the Fermi level, which can make an insulator a metal. A partly filled 4f shell has several states in r²SCAN, and a calculation can end in one that is up to 0.1 eV per atom above the lowest.", "r²SCAN can give a metal moments that are too large, or that the real one lacks, and can choose the wrong order."], "caution": "The crystal's structure or ground state is in some doubt; see the notes after the results.", "values": {"formation_energy_with_its_atom_put_in_its_element_eV": null, "element_as": null, "change_of_net_moment_muB": null}, "structure": {"cell": {"a": 4.64, "b": 4.617, "c": 10.503, "beta": 91.29}, "sites": [["Ce", "2e", 0.239, 0.25, 0.2446], ["Pd", "2e", 0.2558, 0.25, 0.6289], ["Pd", "2e", 0.7889, 0.25, 0.001], ["Sn", "2e", 0.2798, 0.25, 0.8767], ["Sn", "2e", 0.7499, 0.25, 0.5004]], "relaxed_in": "r²SCAN", "starting_structure": "a calculated one from the Materials Project"}, "ground_state": {"method": "r²SCAN", "program": "dft", "energy_above_hull_meV_per_atom": 0, "magnetic_order": "antiferromagnetic", "kind_of_order_is_decided_in_this_method": false}, "notes_on_the_results": {"notes": ["Its energy isn't settled. The supercell's run with the atom put back didn't finish, so it isn't known how much the crystal itself gains by distorting. It changes the moments of atoms over 5.3 Å away by up to 2.1 μB, so the supercell has left the crystal's magnetic state. In a supercell of 60 atoms that repeats every 9.3 Å, the calculation gave 1.49 eV for the vacancy on Sn2, against grey Sn (space group Fd-3m). The cell's net moment changed by 6.43 μB. A lone vacancy's energy in this crystal may be very different, so nothing here counts as a value. A learned potential (PET-OMat) gave DFT its first guess.", "The remaining notes are on the crystal's structure and ground state.", "The crystal's relaxation began in space group P4/nmm with 10 atoms in the primitive cell, and didn't keep that symmetry.", "The magnetic order is undecided, since the lowest states are too close to rank with confidence."]}, "run_times": {"this_property": ["The learned potential PET-OMat, relaxations of a supercell with a vacancy (59 atoms, 2 defect positions): 2.2 min on 16 vCPUs (AMD EPYC).", "r²SCAN relaxation in a fixed cell, with its SCF unconverged, 5 runs (12 k-points, spin-polarised): from 28 min (60 atoms) to 2.1 h (59 atoms, 9 steps) on 16 vCPUs, summing to 4.2 h.", "r²SCAN relaxation in a fixed cell, 4 runs (59 atoms, 12 k-points, spin-polarised): from 2.3 h (5 steps) to 4.2 h (12 steps) on 32 vCPUs (AMD EPYC), summing to 12 h.", "r²SCAN single point, with its SCF unconverged, 3 runs (spin-polarised): from 8.8 min (20 atoms, 360 k-points) to 35 min (59 atoms, 12 k-points) on 16 vCPUs (AMD EPYC), summing to 73 min.", "r²SCAN single point, with its SCF unconverged (59 atoms, 120 k-points, spin-polarised): 3.0 h on 32 vCPUs (AMD EPYC).", "r²SCAN single point, 4 runs (spin-polarised): from 10 min (20 atoms, 360 k-points) to 4.0 h (59 atoms, 120 k-points) on 32 vCPUs, summing to 6.4 h.", "r²SCAN single point (20 atoms, 36 k-points, spin-polarised): 4.0 min on 16 vCPUs (AMD EPYC).", "r²SCAN single point, out of memory (59 atoms, 120 k-points, spin-polarised): 7 s on 32 vCPUs (AMD EPYC).", "r²SCAN relaxation in a fixed cell, unfinished (60 atoms, 12 k-points, spin-polarised): 5.0 h on 32 vCPUs (Intel Xeon).", "Together these used 949 vCPU-hours.", "Its runs, timed or not, include those on the perfect crystal, but not any shared ones behind its element's energy."]}}